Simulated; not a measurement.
{"formula": "YTi4Rh5", "space_group": "P4/mmm", "property": "plasma frequency and Fermi velocity", "method": {"name": "r²SCAN", "program": "The DFT code and BoltzTraP2 26.3.1", "known_error": "In our tests on 28 metals, its plasma frequencies missed the measured ones by 13% in the median and were mostly too high, most of all in the magnets Fe and FeSn, at 1.7 and 2.6 times the measured."}, "notes": ["BoltzTraP2 interpolated the bands from 867 irreducible k-points. The sums over the Fermi surface are at 300 K, without spin–orbit coupling. The plasma frequency is Drude's, unscreened. All electrons are taken to have one mean free path λ, which isn't calculated. Correlations that make electrons heavier are left out."], "values": {"plasma_frequency_eV": 3.75, "rms_fermi_velocity_1e5_m_per_s": 3.27, "resistivity_times_mean_free_path_1e-16_ohm_m2": 12.2, "lowest_plasma_frequency_eV": 1.51, "highest_plasma_frequency_eV": 4.47, "resistivity_times_mean_free_path_along_best_axis_1e-16_ohm_m2": 8.66, "resistivity_times_mean_free_path_along_worst_axis_1e-16_ohm_m2": 71.1}, "structure": {"cell": {"a": 3.104, "c": 16.405}, "sites": [["Y", "1a", 0, 0, 0], ["Ti", "2g", 0, 0, 0.2155], ["Ti", "2g", 0, 0, 0.4064], ["Rh", "1d", 0.5, 0.5, 0.5], ["Rh", "2h", 0.5, 0.5, 0.1332], ["Rh", "2h", 0.5, 0.5, 0.3157]], "relaxed_in": "r²SCAN", "starting_structure": "a calculated one from the Alexandria database"}, "ground_state": {"method": "r²SCAN", "program": "dft", "energy_above_hull_meV_per_atom": 16, "magnetic_order": "none"}, "notes_on_the_results": {"notes": ["The plasma frequency is 4.47 eV in the ab plane and 1.51 along c, with a root mean square of 3.75. On their own k-mesh, these sums have 0.80 states per eV and atom at the Fermi level.", "The resistivity times λ is 8.66 × 10⁻¹⁶ Ω m² in the ab plane and 71.1 along c, with a harmonic mean of 12.2."]}, "run_times": {"this_property": ["r²SCAN single point with band energies (10 atoms, 324 k-points, bands at 63 k-points): 16 s on 4 vCPUs (AMD EPYC).", "r²SCAN single point with band energies, 6 runs (10 atoms, 324 k-points): from 9 s (bands at 144 k-points) to 22 s (bands at 320 k-points) on 16 vCPUs (AMD EPYC), summing to 88 s.", "BoltzTraP2, band interpolation and Boltzmann transport, 4 runs (10 atoms): from 4 s (9 bands, 63 irreducible k-points) to 10 s (11 bands, 867 irreducible k-points) on 4 vCPUs (AMD EPYC), summing to 22 s.", "Together these used 26 vCPU-minutes."]}}